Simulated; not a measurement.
{"material": "amorphous SiO₂/largely crystalline HfO₂ with an oxide layer of 50% Nb and 50% Tm, at 10.9×10¹⁴ cations/cm²", "family": "thinner and thicker dipole layers between amorphous silica and largely crystalline hafnia", "design": {"dopant": "Nb", "codopant": "Tm", "share": 50, "cations": 12}, "added_cations_1e14_per_cm2": {"Nb": 5.44, "Tm": 5.44}, "method": "Learned potentials made this structure. NEP89 quenched the two films, and PET-MAD relaxed them, and then, with every mass set to 25 u, melted the middle of the stack at 5000 K, held it at 3200 K for 4.5 ps, cooled it to 1400 K in 9 ps and then to 100 K, and relaxed it. r²SCAN in our DFT code at 500 eV (PAW, Γ point, dipole correction) then relaxed it for up to 12 steps, towards 0.12 eV/Å. Atoms tagged 0 stayed where the potentials put them, and those tagged 2 moved as one body. The undoped stacks' and crystalline oxides' values were calculated beforehand in our DFT code, with the same PAW files. A threshold shift is the vacuum step of a blank, which is the same stack with a layer of HfO₂, less this stack's. The learned potential is poor for open 4f shells, so it melted Lu in place of Tm, and only the DFT relaxation tells the two apart. There Tm is trivalent, with its 4f electrons held in the core, so their levels are left out of the gap. The blank's layer has as many cations as this one. What HSE06 adds to the blank is taken from a blank with eight. No cell was tested for whether bonds still join the silica to the hafnia.", "check_against_measurements": "At this dose the method failed its check. With La, Al and Y, mean shifts from the blank were 0.37 V off, where predicting no shift gives 0.29, though the three came out in the measured order. From the stack with no layer, which wasn't the check's zero, they were 0.20 V off. The measured values were interpolated or scaled from other doses, and the other elements and quantities are unchecked at this one. No measured shift was compared for Nb. No measured shift was compared for Tm.", "limits": "There is no silicon channel, gate metal or fixed charge, and the layer was put at the interface by hand. The potentials have no explicit long-range electrostatics. PET-MAD's energies favour large dipoles more than r²SCAN's do, so it probably exaggerates differences between layers. The slab's free faces can set its gap. The melt's height is fixed by an assumed volume for each oxide, which the added thickness mostly repeats.", "note": "This is one small glass. Its step scatters from glass to glass by 0.6 to 1.2 V, depending on the layer, so only the mean of many is a prediction. A state's shares are as our DFT code divides it among the atoms, and another division would give other shares.", "caution": "Some of these results are doubtful; see the notes after them.", "zero_of_the_shifts": "The blank only adds HfO₂ to HfO₂, which should shift nothing, yet its vacuum step lies 0.41 ± 0.05 V from that of the stack with no layer, for an unknown cause. So the zero of these shifts is unsure by about that much, and those from the blank were mostly more negative than the measured ones. This layer's mean shift is negative from the blank and positive from the stack with no layer, so the calculation doesn't show which way it moves a threshold.", "threshold_shift_of_all_cells_V": {"mean": -0.107, "standard_error": 0.078, "cells": 128, "mean_from_the_stack_with_no_layer": 0.303}, "r2SCAN": {"vacuum_step_hafnia_less_silica_eV": -1.957, "slab_gap_eV": 3.403, "highest_filled_state_shares": {"O": 0.95, "Si": 0.05, "Hf": 0.0, "Tm": 0.0, "Nb": 0.0}, "lowest_empty_state_shares": {"O": 0.35, "Si": 0.01, "Hf": 0.05, "Tm": 0.02, "Nb": 0.57}, "threshold_shift_V": 0.888, "largest_force_left_eV_per_angstrom": 0.243, "dopants": {"Nb": {"effective_coordination_number": 4.79, "oxygen_bond_angstrom": 1.927, "share_of_its_oxygens_on_Si": 0.34, "share_of_its_oxygens_on_Hf": 0.31}, "Tm": {"effective_coordination_number": 6.09, "oxygen_bond_angstrom": 2.24, "share_of_its_oxygens_on_Si": 0.14, "share_of_its_oxygens_on_Hf": 0.55}}, "Si_O_Si_bridges": 42, "oxygens_on_one_Si": 12, "O_O_bonds": 0}, "HSE06_on_that_structure": {"vacuum_step_hafnia_less_silica_eV": -2.116, "slab_gap_eV": 4.592}, "structure_from_the_learned_potentials": {"cell_angstrom": [10.5, 10.5, 31.0], "elements": "O O Si O Si O Si O O O O Si O Si O O Si O O O O O O Si O O O O Si O O O Si Si Si O O Si O O Si O Si O O Si Si O O Si O Si Si O Si Si O O O O O O O O O O O Si O O Si Si O O Hf Hf O O O Hf Hf O O O O Hf Hf O Hf O Hf Hf O O O O O O O Hf Hf O O O O O O O O O Hf Hf O O O Hf Hf O O Hf O Hf O O O O Hf O Hf Hf O Hf Hf O O O O O Hf O Hf O O O O O Tm O Tm O Nb O O Nb O O O Tm O Nb O O O O O Tm O Nb O O O O Nb Nb O O Tm Tm O O", "tags": "000011001110110101010000001100001000010110110011101011110100011001001010111221221112122122212111212211112111122112121222212221112221122212121221111111111111111111111111111111111111", "positions_angstrom": [[2.664, 7.051, 7.526], [5.564, 3.476, 7.997], [6.219, 0.589, 7.027], [2.446, 10.055, 8.937], [5.407, 4.113, 11.741], [8.059, 9.603, 10.253], [6.163, 3.412, 6.496], [1.375, 8.033, 5.493], [8.201, 1.937, 13.405], [6.517, 6.457, 9.894], [8.95, 9.382, 15.062], [8.824, 4.387, 7.315], [5.133, 5.699, 11.839], [8.941, 2.385, 14.807], [7.292, 1.156, 8.139], [9.029, 6.859, 14.566], [5.41, 6.345, 6.003], [3.975, 7.08, 9.885], [6.736, 7.254, 5.694], [9.876, 0.402, 9.287], [0.376, 8.959, 7.744], [8.032, 5.595, 7.995], [9.531, 3.603, 8.555], [0.558, 3.048, 8.577], [3.46, 4.846, 8.575], [6.916, 9.828, 6.293], [9.562, 3.889, 14.55], [7.905, 1.623, 10.662], [0.179, 8.973, 6.146], [4.008, 6.889, 5.309], [3.392, 2.081, 8.597], [5.607, 4.732, 5.679], [8.412, 8.254, 13.973], [7.649, 8.38, 6.485], [3.836, 6.4, 8.453], [9.908, 4.815, 6.174], [5.872, 1.86, 6.03], [1.88, 0.317, 13.265], [5.21, 6.528, 7.602], [0.282, 8.954, 10.44], [0.733, 2.687, 11.617], [7.77, 8.082, 8.095], [5.31, 6.984, 10.832], [8.976, 7.117, 10.167], [9.162, 8.438, 5.847], [3.307, 0.58, 7.975], [7.827, 6.794, 9.057], [7.879, 2.268, 16.027], [1.645, 3.65, 12.598], [0.934, 4.253, 6.069], [6.848, 8.17, 14.105], [4.21, 3.451, 8.861], [8.253, 0.56, 9.482], [4.356, 7.576, 14.426], [0.684, 9.816, 9.096], [8.168, 2.604, 11.915], [0.987, 2.714, 5.447], [4.688, 3.451, 10.441], [1.383, 4.032, 7.598], [1.86, 5.415, 5.435], [4.829, 0.07, 7.723], [1.148, 2.944, 10.071], [9.697, 3.161, 11.74], [2.594, 0.757, 6.52], [7.766, 3.491, 6.515], [3.0, 9.694, 12.977], [0.278, 0.039, 5.64], [2.464, 6.873, 5.906], [5.552, 8.386, 11.488], [0.528, 1.597, 7.829], [9.213, 8.581, 10.856], [1.073, 1.298, 6.299], [9.302, 0.344, 17.574], [4.724, 3.501, 22.054], [8.642, 5.272, 21.531], [2.34, 8.771, 25.27], [0.869, 8.774, 23.877], [10.132, 5.406, 20.104], [8.84, 8.782, 23.669], [2.342, 1.769, 25.27], [8.397, 8.824, 21.525], [7.358, 0.089, 21.749], [7.445, 6.968, 21.658], [1.194, 0.022, 25.691], [2.203, 3.749, 21.465], [2.341, 5.267, 25.268], [10.257, 3.52, 24.154], [9.993, 0.069, 21.883], [7.594, 5.272, 25.254], [3.639, 7.02, 25.64], [5.004, 7.021, 24.164], [3.316, 1.966, 21.613], [3.637, 0.02, 25.645], [7.303, 5.231, 19.818], [9.755, 8.742, 19.924], [4.346, 8.265, 19.825], [8.84, 1.771, 23.672], [4.66, 5.25, 20.082], [0.872, 5.27, 23.871], [5.001, 0.021, 24.167], [3.447, 5.299, 21.642], [7.147, 1.848, 19.822], [4.274, 0.022, 21.784], [1.803, 9.113, 20.341], [3.586, 8.775, 23.684], [6.547, 5.679, 15.843], [9.932, 7.082, 22.065], [5.987, 3.593, 18.145], [2.026, 3.497, 18.475], [6.116, 8.772, 23.871], [5.005, 3.52, 24.164], [2.939, 1.652, 18.36], [6.474, 0.727, 17.683], [6.118, 1.769, 23.878], [9.92, 3.46, 21.997], [10.259, 7.021, 24.153], [3.404, 8.615, 21.529], [8.891, 7.024, 25.622], [6.448, 0.019, 25.689], [7.593, 8.772, 25.256], [8.844, 5.273, 23.669], [6.004, 7.009, 20.096], [1.194, 3.521, 25.691], [8.889, 0.024, 25.632], [3.59, 1.768, 23.684], [1.798, 1.409, 20.413], [0.33, 0.027, 19.845], [6.125, 6.681, 18.092], [7.595, 1.77, 25.26], [10.256, 0.024, 24.157], [3.638, 3.517, 25.64], [5.944, 3.591, 20.223], [8.491, 1.76, 21.562], [6.118, 5.272, 23.87], [6.449, 3.525, 25.685], [1.196, 7.018, 25.685], [4.746, 7.048, 22.047], [8.888, 3.523, 25.625], [0.601, 7.21, 20.331], [3.59, 5.267, 23.684], [7.172, 4.982, 17.657], [0.872, 1.772, 23.875], [6.45, 7.023, 25.684], [6.987, 8.785, 19.979], [1.754, 6.841, 18.76], [4.636, 3.533, 13.087], [2.325, 8.281, 14.755], [4.386, 2.126, 19.913], [2.243, 5.306, 17.373], [2.593, 1.535, 14.13], [10.351, 5.604, 14.916], [3.63, 6.928, 16.823], [5.469, 0.408, 14.64], [8.073, 1.815, 17.949], [0.935, 9.96, 14.266], [1.088, 1.146, 12.073], [5.876, 8.866, 16.605], [5.805, 0.043, 19.823], [7.403, 3.548, 21.705], [5.404, 7.201, 16.031], [9.64, 1.725, 19.792], [3.929, 1.857, 16.662], [4.09, 10.443, 18.503], [1.418, 0.291, 18.076], [2.173, 6.867, 21.603], [0.544, 3.439, 20.091], [0.895, 8.698, 16.495], [4.959, 0.248, 16.366], [0.226, 5.557, 16.673], [9.044, 8.516, 12.481], [6.987, 3.723, 11.853], [2.641, 4.29, 15.393], [2.969, 3.331, 13.921], [10.321, 10.162, 16.025], [1.294, 6.424, 14.172], [10.22, 1.469, 15.227], [2.8, 8.73, 18.077], [5.156, 9.2, 13.302], [8.718, 3.6, 18.053], [3.402, 9.636, 16.103]]}, "structure_after_r2SCAN": {"cell_angstrom": [10.5, 10.5, 31.0], "elements": "O O Si O Si O Si O O O O Si O Si O O Si O O O O O O Si O O O O Si O O O Si Si Si O O Si O O Si O Si O O Si Si O O Si O Si Si O Si Si O O O O O O O O O O O Si O O Si Si O O Hf Hf O O O Hf Hf O O O O Hf Hf O Hf O Hf Hf O O O O O O O Hf Hf O O O O O O O O O Hf Hf O O O Hf Hf O O Hf O Hf O O O O Hf O Hf Hf O Hf Hf O O O O O Hf O Hf O O O O O Tm O Tm O Nb O O Nb O O O Tm O Nb O O O O O Tm O Nb O O O O Nb Nb O O Tm Tm O O", "tags": "000011001110110101010000001100001000010110110011101011110100011001001010111221221112122122212111212211112111122112121222212221112221122212121221111111111111111111111111111111111111", "positions_angstrom": [[2.664, 7.051, 7.526], [5.564, 3.476, 7.997], [6.219, 0.589, 7.027], [2.446, 10.055, 8.937], [5.36, 4.144, 11.744], [8.017, 9.683, 10.239], [6.163, 3.412, 6.496], [1.375, 8.033, 5.493], [8.28, 1.98, 13.15], [6.497, 6.366, 9.858], [8.64, 9.646, 14.893], [8.824, 4.387, 7.315], [5.108, 5.737, 11.853], [8.871, 2.569, 14.542], [7.292, 1.156, 8.139], [8.682, 7.061, 14.641], [5.41, 6.345, 6.003], [3.957, 7.068, 9.888], [6.736, 7.254, 5.694], [9.871, 0.38, 9.232], [0.376, 8.959, 7.744], [8.032, 5.595, 7.995], [9.531, 3.603, 8.555], [0.558, 3.048, 8.577], [3.46, 4.846, 8.575], [6.916, 9.828, 6.293], [9.334, 4.113, 14.361], [7.964, 1.76, 10.517], [0.179, 8.973, 6.146], [4.008, 6.889, 5.309], [3.392, 2.081, 8.597], [5.607, 4.732, 5.679], [8.126, 8.42, 13.915], [7.649, 8.38, 6.485], [3.836, 6.4, 8.453], [9.908, 4.815, 6.174], [5.872, 1.86, 6.03], [1.612, 0.422, 12.978], [5.21, 6.528, 7.602], [0.228, 8.972, 10.46], [0.705, 2.888, 11.572], [7.77, 8.082, 8.095], [5.319, 6.958, 10.791], [8.915, 7.155, 10.178], [9.162, 8.438, 5.847], [3.307, 0.58, 7.975], [7.805, 6.786, 9.052], [7.675, 2.405, 15.626], [1.68, 3.683, 12.605], [0.934, 4.253, 6.069], [6.529, 8.418, 13.974], [4.21, 3.451, 8.861], [8.268, 0.602, 9.435], [4.079, 7.821, 13.899], [0.673, 9.806, 9.102], [8.2, 2.772, 11.733], [0.987, 2.714, 5.447], [4.67, 3.461, 10.441], [1.383, 4.032, 7.598], [1.86, 5.415, 5.435], [4.829, 0.07, 7.723], [1.197, 3.063, 10.039], [9.679, 3.453, 11.597], [2.594, 0.757, 6.52], [7.766, 3.491, 6.515], [2.676, 9.772, 12.572], [0.278, 0.039, 5.64], [2.464, 6.873, 5.906], [5.63, 8.414, 11.293], [0.528, 1.597, 7.829], [9.135, 8.629, 10.845], [1.073, 1.298, 6.299], [8.919, 0.57, 17.312], [3.993, 3.978, 21.409], [7.984, 5.674, 20.917], [1.611, 9.202, 24.632], [0.141, 9.205, 23.238], [9.461, 5.856, 19.467], [8.112, 9.213, 23.031], [1.613, 2.2, 24.631], [7.795, 9.224, 20.891], [6.706, 0.483, 21.136], [6.782, 7.383, 21.074], [0.466, 0.453, 25.052], [1.498, 4.2, 20.721], [1.612, 5.698, 24.629], [9.529, 3.951, 23.516], [9.32, 0.445, 21.242], [6.866, 5.703, 24.616], [2.91, 7.451, 25.002], [4.275, 7.452, 23.526], [2.59, 2.414, 20.948], [2.909, 0.451, 25.007], [6.632, 5.612, 19.286], [9.172, 9.082, 19.312], [3.82, 8.772, 19.28], [8.112, 2.202, 23.034], [3.921, 5.677, 19.363], [0.144, 5.701, 23.233], [4.273, 0.452, 23.528], [2.716, 5.755, 20.971], [6.49, 2.305, 19.294], [3.6, 0.465, 21.193], [1.204, 9.5, 19.666], [2.858, 9.206, 23.046], [6.145, 5.978, 15.327], [9.267, 7.501, 21.435], [5.283, 4.095, 17.565], [1.469, 3.759, 17.875], [5.388, 9.203, 23.232], [4.276, 3.951, 23.526], [2.388, 1.996, 17.679], [6.014, 1.104, 17.221], [5.39, 2.2, 23.239], [9.241, 3.889, 21.328], [9.531, 7.452, 23.514], [2.744, 9.05, 20.927], [8.163, 7.455, 24.984], [5.719, 0.45, 25.05], [6.865, 9.204, 24.618], [8.116, 5.704, 23.031], [5.398, 7.432, 19.518], [0.465, 3.952, 25.052], [8.161, 0.455, 24.994], [2.862, 2.199, 23.045], [1.136, 1.764, 19.742], [-0.325, 0.384, 19.158], [5.636, 7.066, 17.512], [6.867, 2.201, 24.622], [9.527, 0.455, 23.519], [2.91, 3.948, 25.002], [5.265, 4.0, 19.648], [7.807, 2.194, 20.965], [5.39, 5.703, 23.232], [5.72, 3.956, 25.047], [0.468, 7.45, 25.047], [4.071, 7.442, 21.401], [8.16, 3.954, 24.987], [0.019, 7.581, 19.741], [2.862, 5.698, 23.045], [6.656, 5.314, 17.15], [0.144, 2.203, 23.237], [5.721, 7.454, 25.045], [6.419, 9.174, 19.351], [1.478, 7.053, 18.475], [4.602, 3.536, 13.077], [2.045, 8.33, 14.333], [3.727, 2.533, 19.296], [2.318, 5.6, 17.129], [2.384, 1.53, 13.85], [10.12, 5.838, 14.694], [3.25, 7.384, 16.237], [5.178, 0.699, 14.166], [7.644, 2.064, 17.503], [0.623, 10.073, 13.964], [0.782, 1.275, 11.867], [5.457, 9.278, 16.21], [5.2, 0.434, 19.324], [6.698, 3.971, 21.173], [5.143, 7.577, 15.494], [8.989, 2.107, 19.231], [3.471, 2.29, 15.989], [3.59, 10.868, 17.877], [0.931, 0.56, 17.39], [1.48, 7.36, 21.168], [-0.17, 3.882, 19.304], [0.586, 8.802, 16.147], [4.574, 0.505, 15.849], [0.27, 5.816, 16.356], [8.849, 8.562, 12.454], [6.956, 3.81, 11.787], [2.532, 4.661, 15.114], [2.986, 3.309, 14.014], [10.143, 10.365, 15.714], [0.863, 6.64, 13.663], [10.153, 1.727, 15.078], [2.374, 9.053, 17.548], [4.872, 9.47, 12.837], [8.173, 3.939, 17.627], [3.023, 9.96, 15.556]]}, "notes_on_the_results": {"known_limit": "Where our DFT code holds a lanthanide's 4f shell in the core, it uses pslibrary's PAW files with an added f projector. That projector was set by agreement with VASP, so a repeat in VASP isn't wholly independent. "}, "run_times": ["melt and quench of 2 cells with the learned potential PET-MAD, 64 runs (180 atoms): 2,581 to 5,042 s each on 4 vCPUs (AMD EPYC, Intel Xeon).", "r²SCAN relaxation in our DFT code, 128 runs (180 atoms): 157 to 736 s each on 16 vCPUs (AMD EPYC, Intel Xeon).", "HSE06 single point in our DFT code, 4 runs (180 atoms): 952 to 1,019 s each on 16 vCPUs (AMD EPYC)."]}